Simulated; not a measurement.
{"formula": "La6Bi3Sb2Te", "space_group": "C2/m", "property": "Mössbauer parameters", "of": {"nucleus": "121Sb"}, "method": {"name": "r²SCAN+rVV10", "program": "dft", "known_error": "In our tests its isomer shifts missed 16 measured ones by 0.5 mm/s on average, and its quadrupole couplings missed 83 measured ones of various elements, three of them Sb's, by 10% in the median."}, "notes": ["The parameters are for atoms at rest. Velocities are for the γ ray of 37.13 keV. The coupling is eQVzz, for the ground level's tabulated quadrupole moment Q of −543 mb (Stone, IAEA, INDC(NDS)-0833, 2021).", "The isomer shift is against InSb, from the density at the nucleus by a straight line that is fitted to the measured shifts of 16 sites. In our tests that line put InSb itself at +0.47 mm/s, and not at zero. How well it ranks similar crystals hasn't been tested.", "Spin–orbit coupling is left out, which can move the gradients at and beside Bi, Sb and Te. In our tests it moved some heavy elements' by next to nothing, and Bi's in Bi₂Se₃ by over half."], "caution": "Some of these results are doubtful; see the notes after them.", "structure": {"cell": {"a": 20.228, "b": 4.646, "c": 9.282, "beta": 103.2}, "sites": [["La", "4i", 0.1681, 0, 0.0809], ["La", "4i", 0.1682, 0, 0.5874], ["La", "4i", 0.4986, 0, 0.2461], ["Bi", "2a", 0, 0, 0], ["Bi", "4i", 0.3347, 0, 0.6663], ["Sb", "4i", 0.3339, 0, 0.1679], ["Te", "2c", 0, 0, 0.5]], "relaxed_in": "r²SCAN+rVV10", "starting_structure": "a calculated one from the Alexandria database"}, "values": {"sites": {"Sb": {"isomer_shift_mm_per_s": 1.11, "quadrupole_coupling_mm_per_s": 0.38, "Vzz_1e21_V_per_m2": -0.87, "asymmetry": 0.72, "Vzz_axis": "at 51° to its shortest bond (to La)"}}}, "ground_state": {"method": "r²SCAN+rVV10", "program": "dft", "energy_above_hull_meV_per_atom": 4, "magnetic_order": "none"}, "notes_on_the_results": {"notes": ["At Sb, a coarser mesh of k-points changes the quadrupole coupling by 0.06 mm/s.", "By Löwdin's projections, Sb's valence shell holds 1.55 s and 3.92 p electrons, of which the p orbital along the axis of Vzz holds 1.31 electrons, and the two across it 1.31 each on average. These counts move charge from anions to cations, so they compare only between sites with like neighbours, and to about 0.03 electron. In our tests an imbalance of under 0.2 electron followed the gradient poorly. In a few test crystals an s electron was worth about −19 mm/s of shift, and a p electron +1."]}, "run_times": {"this_property": ["r²SCAN+rVV10 single point with electric field gradients, 2 runs (12 atoms): 24 s (240 k-points) and 42 s (540 k-points) on 16 vCPUs (AMD EPYC).", "r²SCAN+rVV10 single point (12 atoms, 240 k-points): 30 s on 16 vCPUs (AMD EPYC).", "Together these used 26 vCPU-minutes."]}}